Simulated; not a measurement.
{"formula": "Cu2MnSe4", "space_group": "Imma", "property": "orbital make-up of the electronic states", "method": {"name": "r²SCAN, with Löwdin's projections of the states", "program": "our DFT code", "known_error": "In our tests on 61 crystals, our DFT code and VASP agreed within 0.05 eV on a centre and 1 point on a share nine times in ten, but another choice of orbitals often changes a share by 10 to 60% of itself, and typically moves a centre by 0.1 eV, or by 0.3 for an early metal's d and 0.7 for a metal's p."}, "notes": ["Our DFT code projects the states on free atoms' orbitals, made orthogonal by Löwdin's method, and our own script averages over energy, so counts and shares are approximate.", "A shell's centre is the mean energy of the middle 80% of its filled states, over all its element's atoms, and its marks are the means around their 10% and 90% points. Its count includes its share of the bonds, so a formally empty shell has one too.", "Energies are from the Fermi level, and states are counted down to −12 eV, or −17 for Se 4p. A shell may have gaps between its marks, so its centre is a mean and needn't be a level. Weight in a distant band can pull a mark far out, and the centre too.", "Densities of states are of both spins, and are converged to about 5%, except beside narrow peaks and in dips. Those at the Fermi level are averaged over about 0.1 eV, so beside a steep edge they take in its tail.", "The rest of the states lies in shells that aren't named, such as most elements' outer s, or in no orbital, as between the atoms. Most metals' empty p shells aren't projected on, so their neighbours' counts and shares take in part of that weight.", "These states are calculated without spin–orbit coupling, which would split Se 4p.", "The remaining notes are on the crystal's structure and ground state.", "Without a U, r²SCAN can turn an insulating sulfide or selenide with moments into a metal, as r²SCAN did GaV₄S₈ in our tests, though most such metals had no gap in HSE06 either.", "r²SCAN can give a metal moments that are too large, or that the real one lacks, and can choose the wrong order."], "structure": {"cell": {"a": 7.075, "b": 7.156, "c": 10.93}, "sites": [["Cu", "4a", 0, 0, 0], ["Cu", "4e", 0, 0.25, 0.6069], ["Mn", "4c", 0.25, 0.25, 0.25], ["Se", "8h", 0, 0.0086, 0.2541], ["Se", "8i", 0.2287, 0.25, 0.0189]], "relaxed_in": "r²SCAN", "starting_structure": "a calculated one from the Alexandria database"}, "values": {"filled_shells": {"Cu 3d": {"electrons_per_atom": 9.6, "centre_eV": -2.83, "lower_mark_eV": -4.2, "upper_mark_eV": -1.5}, "Mn 3d": {"electrons_per_atom": 5.3, "centre_eV": -3.46, "lower_mark_eV": -4.8, "upper_mark_eV": -1.7}, "Se 4p": {"electrons_per_atom": 4.6, "centre_eV": -3.32, "lower_mark_eV": -5.6, "upper_mark_eV": -0.8}}, "states_at_the_fermi_level_per_eV_per_atom": 0.48, "mean_states_per_eV_per_atom_in_ranges_from_the_fermi_level": {"−1.5 to 0 eV": 0.57, "−0.3 to 0 eV": 0.47, "0 to 0.3 eV": 0.53, "0 to 1.5 eV": 0.45}, "shares_at_the_fermi_level_percent": {"Se 4p": 65, "Cu 3d": 21, "Mn 3d": 8, "the rest": 5}, "states_at_the_fermi_level_per_eV_per_atom_of_its_element": {"Cu 3d": 0.35, "Mn 3d": 0.28, "Se 4p": 0.55}}, "ground_state": {"method": "r²SCAN", "program": "our DFT code", "energy_above_hull_meV_per_atom": 50, "magnetic_order": "ferromagnetic"}, "notes_on_the_results": {"notes": ["Within 1.5 eV of the Fermi level the density of states, per eV and atom and averaged over about 0.1 eV, is highest (0.91) at the lower end of that range. Within 1.5 eV of the Fermi level it is lowest (0.34) at +0.70 eV."]}, "run_times": {"this_property": ["Our DFT code, r²SCAN single point with density of states (14 atoms, 7×7×7 k-mesh, 12×12×12 k-mesh for the density of states, spin-polarised): 1.8 min on 16 vCPUs (AMD EPYC)."]}}